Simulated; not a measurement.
{"formula": "NdPtSb", "space_group": "P6_3mc", "property": "Bader charges", "method": {"name": "r²SCAN, with Bader's analysis of the density", "program": "our DFT code", "known_error": "In our tests on ten compounds of lanthanides with 4f in the core, our DFT code's charge on the lanthanide was 0.03 to 0.08 e higher than VASP's, and no other element's differed by more."}, "notes": ["A Bader charge is not an oxidation state: in a salt it's usually smaller, and in an alloy it also counts how the atoms share the space.", "Our own script averages the atoms' charges, and gives any maximum of the density on a bond between two like atoms of a non-metal or metalloid to those atoms.", "Electrons between the atoms, as in an electride, count as an atom's unless the density has a maximum there.", "The values leave out spin–orbit coupling.", "The remaining notes are on the crystal's structure and ground state.", "A real form can lie above another if it is made at high pressure or temperature. DFT can also misrank two forms, as r²SCAN puts rutile above anatase, and hcp Co above bcc.", "Nd is calculated as trivalent, with its 4f electrons held in the core, so their moment and levels are left out. Its PAW file is pslibrary's, regenerated with an added f projector that was set by agreement with VASP.", "The ground state's values with spin–orbit coupling are our DFT code's without it, plus the changes that VASP finds in r²SCAN, since our DFT code can't add it with our PAW files that hold 4f electrons in the core."], "values": {"mean_charges_e": {"Nd": 1.68, "Pt": -1.33, "Sb": -0.35}, "mean_basin_volumes_Å3": {"Nd": 20.0, "Pt": 26.8, "Sb": 26.3}}, "structure": {"cell": {"a": 4.536, "c": 8.215}, "sites": [["Nd", "2a", 0, 0, 0], ["Pt", "2b", "1/3", "2/3", 0.2115], ["Sb", "2b", "1/3", "2/3", 0.7597]], "relaxed_in": "r²SCAN", "starting_structure": "a calculated one from the Materials Project"}, "ground_state": {"method": "r²SCAN", "program": "our DFT code", "energy_above_hull_meV_per_atom": 38, "magnetic_order_without_4f_moments": "none"}, "notes_on_the_results": {"notes": ["The remaining notes are on the crystal's structure and ground state.", "The crystal lies 38 meV per atom above another structure of this formula, one built by analogy with a form of GdPtSb, in space group F-43m."]}, "run_times": {"this_property": ["Our DFT code, r²SCAN single point with Bader charges (6 atoms, 726 k-points): 22 s on 4 vCPUs (AMD EPYC)."]}}